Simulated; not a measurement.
{"formula": "LiNiCo2F8", "space_group": "Cmmm", "property": "band gap", "method": {"name": "HSE06, without phonons or spin–orbit coupling", "program": "dft", "known_error": "In our tests on 44 magnetic insulators of 3d metals, HSE06 missed the measured gap, mostly an edge of absorption, by 0.7 eV on average, and was usually too wide."}, "notes": ["The least direct gap is taken within one spin.", "HSE06's band edges were sought on its k-mesh, at points where the ground state's bands lie at or near their edges, and where its own levels pointed to a narrower gap. So a place that symmetry doesn't fix is usually taken from those bands, and is only rough.", "HSE06 can hold up moments and open a false gap in a compound that is really a metal, as many with one d electron or a mixed valence are.", "Coordinates of k are in the reciprocal axes of the conventional cell.", "The remaining notes are on the crystal's structure and ground state.", "r²SCAN+U can choose the wrong magnetic order, or give one to a crystal that really has none."], "caution": "The crystal's structure or ground state is in some doubt; see the notes after the results.", "structure": {"cell": {"a": 6.443, "b": 6.557, "c": 6.2}, "sites": [["Li", "2a", 0, 0, 0], ["Ni", "2d", 0, 0, 0.5], ["Co", "4l", 0, 0.5, 0.2455], ["F", "4i", 0, 0.3077, 0], ["F", "4j", 0, 0.3057, 0.5], ["F", "8o", 0.2024, 0, 0.2562]], "relaxed_in": "r²SCAN+U (U = 2.4 eV on Ni and 2.3 eV on Co)", "starting_structure": "a calculated one from the Alexandria database"}, "values": {"band_gap_eV": 0.44, "gap_type": "indirect", "valence_top_at": "zone-boundary point k = (0, 0, 0.5)", "conduction_bottom_at": "near k = (0.71, 0, 0.5)", "least_direct_gap_eV": 0.5, "least_direct_gap_at": "zone-boundary point k = (0, 1, 0)", "sizes_of_the_largest_moments_within_atomic_spheres_μB": {"Co": 2.94, "Ni": 1.75, "F": 0.13}}, "ground_state": {"method": "r²SCAN+U", "program": "dft", "energy_above_hull_meV_per_atom": 16, "band_gap_eV": 0.0, "magnetic_order": "ferrimagnetic"}, "notes_on_the_results": {"notes": ["Both edges belong to the minority spin.", "The remaining notes are on the crystal's structure and ground state.", "The ground state's Fermi level lies about 0.2 eV above a gap of about 1.0 eV, with 1 electron between them for every 12 atoms, and about 0.2 eV below a gap of about 2.0 eV, with 1 hole between them for every 12 atoms.", "The crystal comes out as a metal with its U, which suits insulators: a U favours moments, and an order of charges or orbitals that would open a gap can be missed."]}, "run_times": {"this_property": ["HSE06 single point with band energies, 3 runs (12 atoms, 108 k-points, bands at 4 k-points, spin-polarised): 27 to 42 s each on 16 vCPUs (Intel Xeon), summing to 1.8 min.", "PBEsol+U single point, 2 runs (12 atoms, 32 k-points, spin-polarised): 6 to 9 s each on 4 vCPUs (Intel Xeon).", "PBEsol+U search for the lowest filling of the orbitals (12 atoms, 32 k-points, spin-polarised, light settings): 53 s on 4 vCPUs (Intel Xeon).", "Together these used 34 vCPU-minutes."]}}